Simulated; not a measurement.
{"formula": "Cs4SnSiSe6", "space_group": "Cm", "property": "band gap", "method": {"name": "HSE06, without phonons or spin–orbit coupling, but for the values that name the coupling", "program": "dft", "known_error": "In our tests on 150 semiconductors to which it gave 1 to 4 eV, HSE06 missed the measured gap by 0.3 eV on average, and was up to about 1 eV too narrow in ionic ones."}, "notes": ["The change that spin–orbit coupling makes to the gap is from HSE06 made self-consistent with it."], "values": {"band_gap_eV": 2.78, "gap_type": "direct", "valence_top_at": "Γ", "conduction_bottom_at": "Γ", "least_direct_gap_eV": 2.78, "band_gap_with_spin_orbit_eV": 2.77, "least_direct_gap_with_spin_orbit_eV": 2.77}, "structure": {"cell": {"a": 14.231, "b": 7.406, "c": 10.339, "beta": 123.69}, "sites": [["Cs", "2a", 0, 0, 0], ["Cs", "2a", 0.1706, 0, 0.7276], ["Cs", "2a", 0.3831, 0, 0.54], ["Cs", "2a", 0.7785, 0, 0.1823], ["Sn", "2a", 0.6964, 0, 0.5479], ["Si", "2a", 0.4622, 0, 0.1805], ["Se", "2a", 0.29, 0, 0.1349], ["Se", "2a", 0.4728, 0, 0.974], ["Se", "2a", 0.6881, 0, 0.7797], ["Se", "2a", 0.885, 0, 0.5901], ["Se", "4b", 0.0663, 0.2552, 0.3476]], "relaxed_in": "r²SCAN+rVV10", "starting_structure": "a calculated one from the Open Quantum Materials Database"}, "ground_state": {"method": "r²SCAN+rVV10", "program": "dft", "energy_above_hull_meV_per_atom": 4, "band_gap_eV": 2.19, "band_gap_with_spin_orbit_eV": 2.18, "magnetic_order": "none"}, "notes_on_the_results": {"notes": ["The remaining notes are on the crystal's structure and ground state.", "The crystal's relaxation began in space group P1 with 12 atoms in the primitive cell, and ended within 0.03 Å of the higher symmetry of space group Cm."]}, "run_times": {"this_property": ["HSE06 single point with band energies (12 atoms, 3×3×3 k-mesh, bands at 9 k-points): 39 s on 32 vCPUs (Intel Xeon).", "HSE06 single point (12 atoms, 12 k-points): 21 s on 16 vCPUs (Intel Xeon).", "HSE06+SOC single point (12 atoms, 12 k-points): 2.8 min on 16 vCPUs (Intel Xeon).", "Together these used 71 vCPU-minutes."]}}